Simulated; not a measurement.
{"formula": "Sc5O2", "space_group": "C2/c", "property": "orbital make-up of the electronic states", "method": {"name": "r²SCAN, with Löwdin's projections of the states", "program": "our DFT code", "known_error": "In our tests on 61 crystals, our DFT code and VASP agreed within 0.05 eV on a centre and 1 point on a share nine times in ten, but another choice of orbitals often changes a share by 10 to 60% of itself, and typically moves a centre by 0.1 eV, or by 0.3 for an early metal's d and 0.7 for a metal's p."}, "notes": ["Our DFT code projects the states on free atoms' orbitals, made orthogonal by Löwdin's method, and our own script averages over energy, so counts and shares are approximate.", "The remaining notes are on the crystal's structure and ground state.", "r²SCAN can give a metal moments that are too large, or that the real one lacks, and can choose the wrong order."], "structure": {"cell": {"a": 14.307, "b": 5.546, "c": 6.145, "beta": 105.87}, "sites": [["Sc", "4e", 0, 0.0957, 0.25], ["Sc", "8f", 0.102, 0.4257, 0.9637], ["Sc", "8f", 0.2021, 0.0715, 0.6403], ["O", "8f", 0.1529, 0.2448, 0.3053]], "relaxed_in": "r²SCAN", "starting_structure": "a calculated one from the Alexandria database"}, "values": {"filled_shells": null, "shares_at_the_fermi_level_percent": null}, "ground_state": {"method": "r²SCAN", "program": "our DFT code", "energy_above_hull_meV_per_atom": 60, "magnetic_order": "ferromagnetic"}, "notes_on_the_results": {"notes": ["A run for this analysis departs from the ground state's: a moment differs by 0.29 μB. So one of the two isn't converged, or they are in different states. For that reason its figures, which follow, don't count as the crystal's values. Filled states per atom, of the shells that this analysis covers, with their centre, and in brackets their mean energies around the 10% and the 90% mark: Sc 3d, 1.8 electrons at −1.42 eV (−6.25 to −0.18); O 2p, 5.0 electrons at −6.25 eV (−6.85 to −5.50). Energies are from the Fermi level, and states are counted down to −12 eV. A shell may have gaps between its marks, and a little weight in a distant band can pull either one far out. The d shell of Sc is wide enough to take in part of its neighbours' states, so its count can be too high.", "A run for this analysis departs from the ground state's: a moment differs by 0.29 μB. So one of the two isn't converged, or they are in different states. For that reason its figures, which follow, don't count as the crystal's values. States at the Fermi level, per eV and per atom of each element: Sc 3d 0.710 and O 2p 0.039. So the states there are 87% Sc 3d, 2% O 2p and 12% in other orbitals. The d shell of Sc is wide enough to take in part of its neighbours' states, so its share can be too high. All the states, of both spins, per eV and atom: 0.586 at the Fermi level. Below it they average 0.844 over 0.3 eV and 0.775 over 1.5 eV, and above it 0.814 and 0.733. Within 1.5 eV of the Fermi level, and averaged over about 0.1 eV, that density is highest (1.10) at −0.35 eV. It is lowest (0.44) at the lower end of that range."]}, "run_times": {"this_property": ["Our DFT code, r²SCAN single point with density of states, 2 runs (14 atoms, 1,859-point k-mesh for the density of states, spin-polarised): 4.7 min (294 k-points) and 5.8 min (1,089 k-points) on 16 vCPUs."]}}